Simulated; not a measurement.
{"formula": "CsCrNpS4", "space_group": "P-1", "property": "effective masses", "method": {"name": "r²SCAN+rVV10 without spin–orbit coupling or phonons, as the bare bands' conductivity masses, averaged over each edge's carriers at 300 K", "program": "The DFT code and BoltzTraP2 26.3.1"}, "notes": ["A carrier's mass is the harmonic mean over directions.", "The distance to the next band is the least at one k-point, among the states within 0.1 eV of the edge.", "A density-of-states mass is that of one band with both spins which would hold as many carriers.", "The moments are held in their order, which a real crystal may have lost at 300 K. Another order, even of nearly the same energy, can halve or double a heavy mass.", "Values are capped at 50 mₑ. A heavier mass is only rough, and the interpolation's noise can make it far too light.", "In reality an actinide's 5f bands are much changed by spin–orbit coupling and by correlation, which are left out, so the figures for any edge that is made of them are only a rough guide.", "Coordinates of k are in the reciprocal axes of the conventional cell.", "The remaining notes are on the crystal's structure and ground state.", "A partly filled 5f shell has several states in r²SCAN, and a calculation can end in one that is up to 0.1 eV per atom above the lowest, with another gap and another ranking of the magnetic orders. An order of the 5f electrons can distort a crystal far more here than it really does: in our tests it strained a cubic one by 3.5%.", "The ground state's moments on neptunium are the spins alone, without the orbital moments that spin–orbit coupling brings. The real moments on neptunium, and their order, may be quite different, or they may vanish.", "r²SCAN puts the filled 5f levels of neptunium too high and the empty ones too low, so the real gap may be much wider than r²SCAN's.", "r²SCAN+rVV10 can choose the wrong magnetic order, or give one to a crystal that really has none."], "caution": "Some of these results are doubtful; see the notes after them.", "structure": {"cell": {"a": 6.5, "b": 6.661, "c": 9.401, "alpha": 89.46, "beta": 70.29, "gamma": 84.27}, "sites": [["Cs", "2i", 0.2261, 0.2524, 0.0621], ["Cr", "2i", 0.2823, 0.7548, 0.3299], ["Np", "2i", 0.2753, 0.2832, 0.5437], ["S", "2i", 0.0737, 0.7644, 0.1913], ["S", "2i", 0.0809, 0.7189, 0.5635], ["S", "2i", 0.4704, 0.5089, 0.7118], ["S", "2i", 0.499, 0.0072, 0.6915]], "relaxed_in": "r²SCAN+rVV10", "starting_structure": "a calculated one from the Alexandria database"}, "values": {"electron_mass_mₑ": 1.3, "electron_masses_by_direction_mₑ": {"at 16° from [110]": 0.84, "at 14° from [1−10]": 1.0, "at 5° from the normal to the ab plane": 5.0}, "electron_density_of_states_mass_mₑ": 1.3, "effective_density_of_conduction_states_at_300_K_per_cm3": 3.7e+19, "conduction_bottom_at": "near k = (0.23, 0, −0.06)", "distance_to_the_next_conduction_band_of_its_spin_eV": 0.17, "distance_to_the_conduction_bottom_of_the_other_spin_eV": 0.95, "hole_mass_mₑ": 3.2, "hole_masses_by_direction_mₑ": {"at 15° from [110]": 1.2, "at 13° from [1−10]": 8.3, "at 2° from the normal to the ab plane": "over 50"}, "hole_density_of_states_mass_mₑ": 3.9, "effective_density_of_valence_states_at_300_K_per_cm3": 1.9e+20, "valence_top_at": "zone-boundary point k = (0.5, 0.5, 0.5)", "distance_to_the_next_valence_band_of_its_spin_eV": 0.12, "distance_to_the_valence_top_of_the_other_spin_eV": 1.43}, "ground_state": {"method": "r²SCAN+rVV10", "program": "dft", "energy_above_hull_meV_per_atom": 78, "magnetic_order": "ferromagnetic", "kind_of_order_is_decided_in_this_method": false}, "notes_on_the_results": {"notes": ["Holes, whose edge lies at the zone-boundary point k = (0.5, 0.5, 0.5): 1.23 mₑ at 15° from [110], 8.33 at 13° from [1−10] and 74 at 2° from the normal to the ab plane, with a harmonic mean of 3.17. Their density-of-states mass, that of one band with both spins which would hold as many carriers as all their valleys do, is 3.90 mₑ. At the edge's own wavevector, the next band of its spin lies 0.35 eV lower. Among the states within 0.1 eV of the edge, that vertical distance falls to about 0.12 eV. The other spin's edge lies about 1.43 eV lower.", "The gap of these bands, 0.34 eV, is well under HSE06's, 1.08, so their edges may be other states than the real ones, or have other shapes.", "The real crystal may be a metal, without these band edges.", "The remaining notes are on the crystal's structure and ground state.", "The crystal's relaxation began in space group P2_1/m with 14 atoms in the primitive cell, and didn't keep that symmetry.", "The magnetic order is undecided, since an order that lay near or below parallel spins in rougher runs has no final run on this structure."], "on_the_method": {"known_error": "We have no test on magnets or on bands as narrow as its holes', whose masses depend strongly on the functional, and whose real carriers often hop as small polarons."}}, "run_times": {"this_property": ["r²SCAN+rVV10 single point with band energies, 6 runs (14 atoms, 120 k-points, spin-polarised): from 3.0 min (bands at 274 k-points) to 6.0 min (bands at 320 k-points) on 16 vCPUs, summing to 26 min.", "BoltzTraP2, band interpolation and Boltzmann transport (14 atoms, 9 bands, 607 irreducible k-points): 11 s on 4 vCPUs (Intel Xeon).", "Together these used 6.9 vCPU-hours."]}}